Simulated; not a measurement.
{"formula": "LaCoNi2", "space_group": "R-3m", "property": "relaxed structure and formation energy", "method": {"name": "r²SCAN", "program": "dft", "known_error": "On magnetic metals in our tests, it missed measured formation enthalpies by 0.08 eV per atom and volumes by 2% on average. Its competing phases and elements may have used any of our builds. Put on one zero, their energies agreed within 0.13 meV per atom in nine of ten, but about one magnetic run in fifty ended in another state."}, "notes": ["A learned potential took the relaxation's first steps, and DFT finished it. No distortion of lower symmetry was looked for, except any that an order of spins or orbitals brings, so the crystal may be unstable against one.", "The hull is built from a list of measured and predicted phases of these elements, in the same method. Most of those were relaxed by a learned potential and then loosely by DFT, which in a few left the potential's cell as it was.", "In our tests the cohesive energies of 22 transition metals missed by 0.4 eV per atom on average, and a compound carries its elements' errors in proportion.", "The states at the Fermi level are averaged over about 0.1 eV.", "The formation energy is relative to double hcp La, ferromagnetic fcc Co (lower in r²SCAN than its usual form) and ferromagnetic fcc Ni.", "Our list of phases has no other structure of this formula, so none was compared.", "r²SCAN puts the magnetic metals Cr, Fe and Co too low in energy beside many of their compounds, so one that has been made can seem unstable, most of all where that element is among its competing phases. In our tests, the formation energies of CoSb, Co₂P, Zr₂Co, HfCo₂, FeGe, FeSi and Cr₃Si lay about 0.1 to 0.2 eV per atom above measured ones, but those of Pt's alloys with Cr or Fe (CrPt₃, FePt, FePt₃ and Fe₃Pt) lay about as far below.", "r²SCAN can give a metal moments that are too large, or that the real one lacks, and can choose the wrong order."], "values": {"formation_energy_eV_per_atom": -0.165, "energy_above_hull_meV_per_atom": 42, "cohesive_energy_eV_per_atom": 4.66, "band_gap_eV": 0.0, "states_at_fermi_level_per_eV_per_atom": 0.63, "unenhanced_sommerfeld_coefficient_mJ_per_K2_per_mol_of_atoms": 1.48, "density_g_per_cm3": 7.43, "volume_Å3_per_atom": 17.61, "magnetic_order": "antiferromagnetic", "kind_of_order_is_decided_in_this_method": true, "net_moment_μB_per_formula_unit": 0.0, "dimensions_of_bonding": 3, "is_polar": false, "nearest_neighbours_Å": {"Co–Ni": 2.38, "La–Ni": 2.84}, "neighbours": {"La": "8 Ni (2 at 2.84 and 6 at 3.13 Å) and 6 Co at 3.40 Å", "Co": "6 Ni at 2.38 Å and 6 La at 3.40 Å [icosahedron]", "Ni": "3 Co at 2.38 Å, 3 Ni at 2.48 Å and 4 La (1 at 2.84 and 3 at 3.13 Å)"}, "lowest_mixture_of_other_formulas": [{"formula": "La7Ni16", "space_group": "I-42m", "share_of_atoms": 0.639, "formation_energy_eV_per_atom": -0.278, "structure_is_from": "the Materials Project"}, {"formula": "Co", "share_of_atoms": 0.25}, {"formula": "LaNi", "space_group": "Cmcm", "share_of_atoms": 0.111, "formation_energy_eV_per_atom": -0.264, "structure_is_from": "the Materials Project"}], "energy_above_that_mixture_meV_per_atom": 42}, "structure": {"cell": {"a": 4.075, "c": 14.691}, "sites": [["La", "3a", 0, 0, 0], ["Co", "3b", 0, 0, 0.5], ["Ni", "6c", 0, 0, 0.193]], "relaxed_in": "r²SCAN", "before_relaxation": {"source": "a calculated one from the Alexandria database", "space_group": "R-3m", "cell": {"a": 4.107, "c": 14.438}, "sites": [["La", "3a", 0, 0, 0], ["Co", "3b", 0, 0, 0.5], ["Ni", "6c", 0, 0, 0.192]]}}, "run_times": {"relaxation_and_ground_state": ["The learned potential PET-OMat, first guess at the structure, which DFT may not use (4 atoms): 8 s on 4 vCPUs (Intel Xeon).", "r²SCAN single point, 8 runs: from 4 s (4 atoms, 500 k-points, light settings) to 14 s (8 atoms, 250 k-points, spin-polarised, light settings) on 4 vCPUs (AMD EPYC), summing to 64 s.", "r²SCAN single point, 4 runs (spin-polarised): from 8 s (8 atoms, 722 k-points) to 24 s (16 atoms, 216 k-points, light settings) on 16 vCPUs (AMD EPYC), summing to 63 s.", "r²SCAN relaxation (4 atoms, 675 k-points, spin-polarised, 7 steps): 21 s on 4 vCPUs (AMD EPYC).", "r²SCAN relaxation, 3 runs (spin-polarised): from 13 s (8 atoms, 338 k-points, 5 steps) to 25 s (8 atoms, 270 k-points, 6 steps) on 16 vCPUs (AMD EPYC), summing to 62 s.", "r²SCAN single point with band energies (8 atoms, 722 k-points, bands at 208 k-points, spin-polarised): 23 s on 16 vCPUs (AMD EPYC).", "Together these used 46 vCPU-minutes."]}}